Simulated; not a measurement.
{"formula": "Ba3Au", "space_group": "P4/mmm", "property": "orbital make-up of the electronic states", "method": {"name": "r²SCAN, with Löwdin's projections of the states", "program": "our DFT code", "known_error": "In our tests on 61 crystals, our DFT code and VASP agreed within 0.05 eV on a centre and 1 point on a share nine times in ten, but another choice of orbitals often changes a share by 10 to 60% of itself, and typically moves a centre by 0.1 eV, or by 0.3 for an early metal's d and 0.7 for a metal's p."}, "notes": ["Our DFT code projects the states on free atoms' orbitals, made orthogonal by Löwdin's method, and our own script averages over energy, so counts and shares are approximate.", "A shell's centre is the mean energy of the middle 80% of its filled states, over all its element's atoms, and its marks are the means around their 10% and 90% points. Its count includes its share of the bonds, so a formally empty shell has one too.", "Energies are from the Fermi level, and states are counted down to −12 eV, or −17 for Ba 5p. A shell may have gaps between its marks, so its centre is a mean and needn't be a level. Weight in a distant band can pull a mark far out, and the centre too.", "Densities of states are of both spins, and are converged to about 5%, except beside narrow peaks and in dips. Those at the Fermi level are averaged over about 0.1 eV, so beside a steep edge they take in its tail.", "The rest of the states lies in shells that aren't named, such as most elements' outer s, or in no orbital, as between the atoms. Most metals' empty p shells aren't projected on, so their neighbours' counts and shares take in part of that weight.", "The empty d shell of Ba is projected on for the shares, and not for the counts.", "The d shell of Ba is wide enough to take in part of the neighbours' states, so its weight at the Fermi level can be too high.", "These states are calculated without spin–orbit coupling, which would split Au 5d and Ba 5p."], "caution": "The crystal's structure or ground state is in some doubt; see the notes after the results.", "structure": {"cell": {"a": 4.114, "c": 11.185}, "sites": [["Ba", "1a", 0, 0, 0], ["Ba", "2h", 0.5, 0.5, 0.3336], ["Au", "1b", 0, 0, 0.5]], "relaxed_in": "r²SCAN", "starting_structure": "a calculated one from the Alexandria database"}, "values": {"filled_shells": {"Ba 5p": {"electrons_per_atom": 6.0, "centre_eV": -14.57, "lower_mark_eV": -14.9, "upper_mark_eV": -14.2}, "Au 5d": {"electrons_per_atom": 9.8, "centre_eV": -4.48, "lower_mark_eV": -4.7, "upper_mark_eV": -4.3}}, "states_at_the_fermi_level_per_eV_per_atom": 0.73, "mean_states_per_eV_per_atom_in_ranges_from_the_fermi_level": {"−1.5 to 0 eV": 0.75, "−0.3 to 0 eV": 0.85, "0 to 0.3 eV": 1.12, "0 to 1.5 eV": 1.36}, "shares_at_the_fermi_level_percent": {"Ba 5d": 80, "Au 5d": 1, "the rest": 19}, "states_at_the_fermi_level_per_eV_per_atom_of_its_element": {"Ba 5d": 0.78, "Au 5d": 0.042}}, "ground_state": {"method": "r²SCAN", "program": "our DFT code", "energy_above_hull_meV_per_atom": 41, "magnetic_order": "ferromagnetic"}, "notes_on_the_results": {"notes": ["Within 1.5 eV of the Fermi level the density of states, per eV and atom and averaged over about 0.1 eV, is highest (1.58) at +1.25 eV. Within 1.5 eV of the Fermi level it is lowest (0.20) at the lower end of that range.", "The remaining notes are on the crystal's structure and ground state.", "The crystal lies 41 meV per atom above another structure of this formula, one from our own calculations in space group P6_322.", "DFT often gives a metal weak moments that the real one lacks, so this one's may not be real."]}, "run_times": {"this_property": ["Our DFT code, r²SCAN single point with density of states, 4 runs (4 atoms, 324 k-points, 1,536-point k-mesh for the density of states, spin-polarised): 26 to 63 s each on 16 vCPUs (Intel Xeon), summing to 2.8 min.", "Of these, the runs added for the analysis of the shells (methods run: r²SCAN) used 20 vCPU-minutes.", "Of these, the runs added for the analysis of the Fermi level (methods run: r²SCAN) used 24 vCPU-minutes.", "A calculation may also rest on runs that weren't added for it."]}}